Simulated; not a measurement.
{"formula": "KBi4S6", "space_group": "Cmcm", "property": "orbital make-up of the electronic states", "method": {"name": "r²SCAN+rVV10, with Löwdin's projections of the states", "program": "our DFT code", "known_error": "In our tests on 61 crystals, our DFT code and VASP agreed within 0.05 eV on a centre and 1 point on a share nine times in ten, but another choice of orbitals often changes a share by 10 to 60% of itself, and typically moves a centre by 0.1 eV, or by 0.3 for an early metal's d and 0.7 for a metal's p."}, "notes": ["Our DFT code projects the states on free atoms' orbitals, made orthogonal by Löwdin's method, and our own script averages over energy, so counts and shares are approximate.", "A shell's centre is the mean energy of the middle 80% of its filled states, over all its element's atoms, and its marks are the means around their 10% and 90% points. Its count includes its share of the bonds, so a formally empty shell has one too.", "Energies are from the Fermi level, and states are counted down to −17 eV. A shell may have gaps between its marks, so its centre is a mean and needn't be a level. Weight in a distant band can pull a mark far out, and the centre too.", "Densities of states are of both spins, and are converged to about 5%, except beside narrow peaks and in dips. Those at the Fermi level are averaged over about 0.1 eV, so beside a steep edge they take in its tail.", "The empty d shell of K isn't projected on, though those of Ca, Sr and Ba are. So the other atoms' figures take in part of that weight, and can read up to about a fifth higher than they would beside one of those three.", "The rest of the states lies in shells that aren't named, such as most elements' outer s, or in no orbital, as between the atoms. Most metals' empty p shells aren't projected on, so their neighbours' counts and shares take in part of that weight.", "These states are calculated without spin–orbit coupling, which would split Bi 6p."], "structure": {"cell": {"a": 4.285, "b": 13.142, "c": 20.557}, "sites": [["K", "4c", 0, 0.1512, 0.25], ["Bi", "8f", 0, 0.0986, 0.6352], ["Bi", "8f", 0, 0.3661, 0.5449], ["S", "4a", 0, 0, 0], ["S", "4c", 0, 0.8206, 0.25], ["S", "8f", 0, 0.2567, 0.0857], ["S", "8f", 0, 0.471, 0.658]], "relaxed_in": "r²SCAN+rVV10", "starting_structure": "a calculated one from the Alexandria database"}, "values": {"filled_shells": {"K 3p": {"electrons_per_atom": 6.0, "centre_eV": -14.34, "lower_mark_eV": -14.6, "upper_mark_eV": -14.0}, "Bi 6s": {"electrons_per_atom": 1.9, "centre_eV": -11.41, "lower_mark_eV": -14.8, "upper_mark_eV": -4.8}, "Bi 6p": {"electrons_per_atom": 2.3, "centre_eV": null, "lower_mark_eV": null, "upper_mark_eV": -2.0}, "S 3p": {"electrons_per_atom": 4.7, "centre_eV": -3.67, "lower_mark_eV": -6.4, "upper_mark_eV": -2.2}}, "states_at_the_fermi_level_per_eV_per_atom": 0.16, "mean_states_per_eV_per_atom_in_ranges_from_the_fermi_level": {"−1.5 to 0 eV": 0.061, "−0.3 to 0 eV": 0.15, "0 to 0.3 eV": 0.18, "0 to 1.5 eV": 0.41}, "shares_at_the_fermi_level_percent": {"Bi 6p": 68, "S 3p": 18, "Bi 6s": 1, "the rest": 13}, "states_at_the_fermi_level_per_eV_per_atom_of_its_element": {"Bi 6s": 0.006, "Bi 6p": 0.3, "S 3p": 0.054}}, "ground_state": {"method": "r²SCAN+rVV10", "program": "our DFT code", "energy_above_hull_meV_per_atom": 49, "magnetic_order": "none"}, "notes_on_the_results": {"notes": ["Part of Bi 6p lies far down, among the s bands, which pull its lower mark down to −12.8 eV, and can pull its centre too, which comes out at −5.36 eV, so neither is given as a value.", "Within 1.5 eV of the Fermi level the density of states, per eV and atom and averaged over about 0.1 eV, is highest (0.66) at the upper end of that range. Unaveraged, it is under 0.002, as in a gap or a very light band, from about −1.49 to −1.14 eV."]}, "run_times": {"this_property": ["Our DFT code, r²SCAN+rVV10 single point with density of states (22 atoms, 243 k-points, 1,024-point k-mesh for the density of states): 3.8 min on 16 vCPUs (Intel Xeon)."]}}